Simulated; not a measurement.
{"formula": "SrMnOSe", "space_group": "P2_1/m", "property": "infrared spectrum", "method": {"name": "r²SCAN, from the harmonic vibrations at Γ and the Born charges, with those charges from Berry phases, and with the electronic permittivity in HSE06", "program": "dft", "known_error": "In our tests of r²SCAN on 200 measured infrared and Raman lines of 41 crystals, half of the frequencies were within 1.6% and nine in ten within 7%, soft ones worst, but no intensity was compared with a measurement; none of those tests was on a magnet."}, "notes": ["By symmetry, the optical modes are 8Ag + 4Bg, seen in Raman spectra alone; and 3Au + 6Bu, seen in infrared spectra alone.", "Only a few kinds of bond are examined in naming a mode's motion, so it may also stretch others.", "The lines are at their harmonic, transverse frequencies. Stability away from Γ wasn't calculated. Intensities are areas, averaged over directions and for a mole of the formula as it's written. A relative one has the largest as 100, and is null where symmetry forbids the line. Brackets give the direction of the field that is absorbed. Only the main shares of the kinetic energy are given.", "The remaining notes are on the crystal's structure and ground state.", "r²SCAN can choose the wrong magnetic order, or give one to a crystal that really has none."], "caution": "Some of these results are doubtful; see the notes after them.", "values": {"infrared_active_lines": 9, "strongest_line_cm-1": 562, "its_intensity_km_per_mol": 664, "total_intensity_km_per_mol": 1560, "highest_polar_longitudinal_frequency_cm-1": 644, "lines": [{"frequency_cm-1": 74, "symmetry": "Ag", "relative_intensity": null, "raman_active": true, "kinetic_energy": "Sr 43%, Se 40%"}, {"frequency_cm-1": 83, "symmetry": "Au (∥ b)", "relative_intensity": 1, "raman_active": false, "kinetic_energy": "Sr 50%, Se 26%, Mn 18%"}, {"frequency_cm-1": 90, "symmetry": "Bg", "relative_intensity": null, "raman_active": true, "kinetic_energy": "Se 59%, Mn 35%"}, {"frequency_cm-1": 94, "symmetry": "Ag", "relative_intensity": null, "raman_active": true, "kinetic_energy": "Se 45%, Sr 37%"}, {"frequency_cm-1": 106, "symmetry": "Bu (⊥ b)", "relative_intensity": 8, "raman_active": false, "kinetic_energy": "Sr 47%, Se 45%"}, {"frequency_cm-1": 114, "symmetry": "Bu (⊥ b)", "relative_intensity": 8, "raman_active": false, "kinetic_energy": "Sr 50%, Se 42%"}, {"frequency_cm-1": 119, "symmetry": "Bg", "relative_intensity": null, "raman_active": true, "kinetic_energy": "Sr 88%"}, {"frequency_cm-1": 133, "symmetry": "Ag", "relative_intensity": null, "raman_active": true, "kinetic_energy": "Sr 39%, Se 34%, Mn 23%"}, {"frequency_cm-1": 158, "symmetry": "Ag", "relative_intensity": null, "raman_active": true, "kinetic_energy": "Se 36%, Sr 34%, Mn 31%"}, {"frequency_cm-1": 180, "symmetry": "Ag", "relative_intensity": null, "raman_active": true, "kinetic_energy": "Mn 53%, Se 25%, Sr 21%", "motion": "stretches Mn–Se"}, {"frequency_cm-1": 187, "symmetry": "Bg", "relative_intensity": null, "raman_active": true, "kinetic_energy": "Mn 64%, Se 35%", "motion": "stretches Mn–Se"}, {"frequency_cm-1": 187, "symmetry": "Au (∥ b)", "relative_intensity": 15, "raman_active": false, "kinetic_energy": "Mn 59%, Se 41%", "motion": "stretches Mn–Se"}, {"frequency_cm-1": 197, "symmetry": "Bu (⊥ b)", "relative_intensity": 5, "raman_active": false, "kinetic_energy": "Mn 59%, Sr 17%, Se 15%", "motion": "shifts MnO groups"}, {"frequency_cm-1": 210, "symmetry": "Ag", "relative_intensity": null, "raman_active": true, "kinetic_energy": "Mn 47%, Sr 24%, Se 19%", "motion": "shifts MnO groups"}, {"frequency_cm-1": 224, "symmetry": "Bu (⊥ b)", "relative_intensity": 7, "raman_active": false, "kinetic_energy": "Mn 64%, Se 31%", "motion": "stretches Mn–Se"}, {"frequency_cm-1": 305, "symmetry": "Ag", "relative_intensity": null, "raman_active": true, "kinetic_energy": "O 96%", "motion": "turns MnO groups"}, {"frequency_cm-1": 327, "symmetry": "Au (∥ b)", "relative_intensity": 48, "raman_active": false, "kinetic_energy": "O 87%", "motion": "turns MnO groups"}, {"frequency_cm-1": 329, "symmetry": "Bu (⊥ b)", "relative_intensity": 42, "raman_active": false, "kinetic_energy": "O 89%", "motion": "turns MnO groups"}, {"frequency_cm-1": 356, "symmetry": "Bg", "relative_intensity": null, "raman_active": true, "kinetic_energy": "O 94%", "motion": "turns MnO groups"}, {"frequency_cm-1": 562, "symmetry": "Bu (⊥ b)", "relative_intensity": 100, "raman_active": false, "kinetic_energy": "O 83%, Mn 16%", "motion": "stretches Mn–O"}, {"frequency_cm-1": 606, "symmetry": "Ag", "relative_intensity": null, "raman_active": true, "kinetic_energy": "O 84%, Mn 16%", "motion": "stretches Mn–O"}]}, "structure": {"cell": {"a": 6.951, "b": 4.144, "c": 7.058, "beta": 118.63}, "sites": [["Sr", "2e", 0.1257, 0.25, 0.3666], ["Mn", "2e", 0.5602, 0.25, 0.1704], ["O", "2e", 0.8167, 0.25, 0.4401], ["Se", "2e", 0.6797, 0.25, 0.8797]], "relaxed_in": "r²SCAN", "starting_structure": "a calculated one from the Open Quantum Materials Database"}, "ground_state": {"method": "r²SCAN", "program": "dft", "energy_above_hull_meV_per_atom": 70, "magnetic_order": "antiferromagnetic"}, "notes_on_the_results": {"notes": ["Those differ slightly, which adds to the error of any difference between the runs, and can by itself fail a check.", "The field's k-mesh was a little too coarse. So HSE06's response is corrected by half of the change that PBEsol+U shows from that mesh to a converged one, since HSE06's electronic permittivity changed by about that share in our tests. Uncorrected, the mean electronic permittivity is 4.22. In our tests HSE06's electronic permittivity was 5% below the measured one in MnO, and 7 to 25% below PBEsol+U's in four oxides.", "The Born charges, as means over directions and each element's atoms, are 2.58 for Sr, 1.55 for Mn, −2.36 for O and −1.78 for Se. A line's dipole needn't follow from the mean Born charges, since their principal values run from 1.11 to 1.86 for Mn, from −3.15 to −1.93 for O and from −2.21 to −1.21 for Se.", "The remaining notes are on the crystal's structure and ground state.", "The crystal's relaxation began in space group P4/nmm with 8 atoms in the primitive cell, and didn't keep that symmetry.", "The pattern of the opposed spins is in doubt, since the order that was lowest in rougher runs seems to lack a change of structure by which the ground state gained.", "Without a U, the gap in r²SCAN of a compound with moments on an open d shell can be several times too narrow."]}, "run_times": {"this_property": ["r²SCAN finite-difference Γ-point phonons with their ground state (8 atoms, 96 k-points, spin-polarised): 5.4 min on 16 vCPUs (Intel Xeon).", "r²SCAN single point with Berry-phase polarisation, 9 runs (8 atoms, 140 k-points, spin-polarised): 18 to 29 s each on 4 vCPUs, summing to 3.2 min.", "r²SCAN single point with Berry-phase polarisation, 8 runs (8 atoms, 140 k-points, spin-polarised): 8 to 31 s each on 16 vCPUs, summing to 2.7 min.", "HSE06 single point (8 atoms, 24 k-points, spin-polarised): 17 s on 16 vCPUs (Intel Xeon).", "HSE06 DFPT permittivity and Born charges with their ground state (8 atoms, 24 k-points, spin-polarised): 13 min on 16 vCPUs (Intel Xeon).", "PBEsol+U single point, 2 runs (spin-polarised): 15 s (16 atoms, 24 k-points) and 19 s (8 atoms, 210 k-points) on 4 vCPUs (AMD EPYC).", "PBEsol+U single point (16 atoms, 135 k-points, spin-polarised): 21 s on 16 vCPUs (Intel Xeon).", "PBEsol+U single point with band energies (8 atoms, 210 k-points, bands at 116 k-points, spin-polarised): 11 s on 16 vCPUs (AMD EPYC).", "PBEsol+U single point with band energies, 2 runs (8 atoms, 210 k-points, spin-polarised): 20 s (bands at 20 k-points) and 20 s (bands at 10 k-points) on 4 vCPUs (AMD EPYC).", "PBEsol+U DFPT permittivity and Born charges with their ground state (8 atoms, 24 k-points, spin-polarised): 68 s on 4 vCPUs (AMD EPYC).", "PBEsol+U DFPT permittivity and Born charges with their ground state (8 atoms, 96 k-points, 432-point k-mesh for the density and further k-points of its own for the field's response, spin-polarised): 2.0 min on 16 vCPUs (Intel Xeon).", "Together these used 6.8 vCPU-hours."]}}